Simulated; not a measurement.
{"formula": "RbAgBrF", "space_group": "P-6m2", "property": "refractive index and optical absorption", "method": {"name": "r²SCAN+rVV10 by independent particles, moved to HSE06's gap, without excitons, local fields, phonons or spin–orbit coupling", "program": "dft", "known_error": "In our tests on 54 crystals with direct gaps over 1.2 eV, it missed the refractive index measured below the gap by 3% on average, while Abbe numbers were about a quarter too high, and absorption near the edge was often only half the measured."}, "notes": ["The onsets share the error of HSE06's gap. In our tests on 80 compounds of Cu or Ag, HSE06 missed the measured gap by 0.35 eV on average, and was usually too narrow.", "The remaining notes are on the crystal's structure and ground state.", "r²SCAN+rVV10 puts Cu's and Ag's filled d levels too high, so such a compound's gap is typically 1 to 2 eV too narrow, and can close."], "structure": {"cell": {"a": 4.751, "c": 4.805}, "sites": [["Rb", "1a", 0, 0, 0], ["Ag", "1d", "1/3", "2/3", 0.5], ["Br", "1f", "2/3", "1/3", 0.5], ["F", "1c", "1/3", "2/3", 0]], "relaxed_in": "r²SCAN+rVV10", "starting_structure": "a calculated one from the Alexandria database"}, "values": {"refractive_index_at_long_wavelengths": 1.81, "electronic_permittivity": 3.27, "refractive_index_at_589_nm": 1.85, "refractive_index_at_589_nm_by_polarisation": {"across c": 1.9, "along c": 1.75}, "birefringence_at_long_wavelengths": 0.128, "birefringence_at_589_nm": 0.149, "abbe_number": 23, "onset_of_direct_absorption_at_1_per_μm_eV": 3.23, "onset_above_band_gap_eV": 0.43, "onset_of_direct_absorption_at_10_per_μm_eV": 4.78, "direct_absorption_at_589_nm_per_μm": 0, "efficiency_of_an_ideal_solar_cell_0.5_μm_thick_by_direct_absorption_percent": 2.1}, "ground_state": {"method": "r²SCAN+rVV10", "program": "dft", "energy_above_hull_meV_per_atom": 32, "magnetic_order": "none"}, "notes_on_the_results": {"notes": ["Every transition is moved up by 0.94 eV, which makes the least direct gap 3.20 eV, as in HSE06. The band gap in HSE06 is 2.80 eV, and without phonons nothing is absorbed between the two.", "The transition across r²SCAN+rVV10's least direct gap, at Γ, is allowed: its Kane energy 2|p|²/m is 2.40 eV, as a mean over polarisations (3.6 across c and 0.00 along c). That is summed over the 2 transitions within about 0.03 eV of the lowest.", "Some polarisation reaches 1 per μm at 3.21 eV, and at 4.05 eV all of them do, a spread of 0.84 eV. By axis, it is first reached at 3.21 eV across c and 4.05 eV along c.", "Up to 10 eV, the mean ε₂, smoothed by 0.1 eV, has peaks of 1.6 at 6.5 eV, 4.5 at 7.7 eV and 4.1 at 9.0 eV.", "Sunlight (AM1.5G) offers 3.1 mA/cm² above the band gap of 2.80 eV, of which a film 500 nm thick on a mirror, with no reflection at its front, absorbs 0.9 by direct transitions. With only the radiative loss of a perfect absorber with that gap, a film's efficiency would be 2.1%. With so indirect a gap a real film also absorbs with a phonon's help, as silicon does, and could be far more efficient.", "The remaining notes are on the crystal's structure and ground state.", "The crystal's relaxation began in space group Cm with 4 atoms in the primitive cell, and ended within 0.03 Å of the higher symmetry of space group P-6m2."]}, "run_times": {"this_property": ["HSE06 single point with band energies (4 atoms, 90 k-points, bands at 2 k-points): 14 s on 16 vCPUs (Intel Xeon).", "r²SCAN+rVV10 single point with independent-particle optics (4 atoms, 180 k-points, 45-point k-mesh for the optics, 40 bands, k·p interpolation between the k-points): 27 s on 4 vCPUs (Intel Xeon).", "r²SCAN+rVV10 single point with independent-particle optics (4 atoms, 180 k-points, 1 k-point for the optics, 8 empty bands): 16 s on 4 vCPUs (Intel Xeon).", "Together these used 6.6 vCPU-minutes."]}}